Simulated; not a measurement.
{"formula": "Cu2MgS2", "space_group": "P-3m1", "property": "effective masses", "method": {"name": "r²SCAN without spin–orbit coupling or phonons, as the bare bands' conductivity masses, averaged over each edge's carriers at 300 K", "program": "The DFT code and BoltzTraP2 26.3.1", "known_error": "In our tests against HSE06 with spin–orbit coupling, r²SCAN's mean masses were 8% off for the electrons of 12 semiconductors and 13% off for the holes of nine, which were mostly too light."}, "notes": ["A carrier's mass is the harmonic mean over directions.", "The distance to the next band is the least at one k-point, among the states within 0.1 eV of the edge.", "Coordinates of k are in the reciprocal axes of the conventional cell.", "The remaining notes are on the crystal's structure and ground state.", "r²SCAN puts Cu's and Ag's filled d levels too high, so such a compound's gap is typically 0.6 to 1.1 eV too narrow, and can close."], "structure": {"cell": {"a": 3.77, "c": 6.277}, "sites": [["Cu", "2d", "1/3", "2/3", 0.3919], ["Mg", "1a", 0, 0, 0], ["S", "2d", "1/3", "2/3", 0.7669]], "relaxed_in": "r²SCAN", "starting_structure": "a calculated one from the Open Quantum Materials Database"}, "values": {"electron_mass_mₑ": 0.2, "electron_masses_by_direction_mₑ": {"in the ab plane": 0.23, "along c": 0.17}, "electron_density_of_states_mass_mₑ": 0.2, "effective_density_of_conduction_states_at_300_K_per_cm3": 2.2e+18, "conduction_bottom_at": "Γ", "distance_to_the_next_conduction_band_eV": 1.57, "hole_mass_mₑ": 0.92, "hole_masses_by_direction_mₑ": {"in the ab plane": 1.6, "along c": 0.51}, "hole_density_of_states_mass_mₑ": 3.0, "effective_density_of_valence_states_at_300_K_per_cm3": 1.3e+20, "valence_top_at": "near k = (0.07, 0.06, 0)", "distance_to_the_next_valence_band_eV": 0.08}, "ground_state": {"method": "r²SCAN", "program": "dft", "energy_above_hull_meV_per_atom": 61, "magnetic_order": "none"}, "run_times": {"this_property": ["r²SCAN single point with band energies, 6 runs (5 atoms, 144 k-points): from 5 s (bands at 1 k-point) to 11 s (bands at 320 k-points) on 4 vCPUs (AMD EPYC), summing to 48 s.", "BoltzTraP2, band interpolation and Boltzmann transport (5 atoms, 6 bands, 498 irreducible k-points): 15 s on 4 vCPUs (AMD EPYC).", "Together these used 4.2 vCPU-minutes."]}}